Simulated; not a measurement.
{"series": "MoI3*, on the clean faces of conductors", "what_changes": "the face", "about": "These values are gathered from the members' own records, and the series may have further members that aren't given here. A pair of members is compared in the methods that have both. The methods disagree on it if two put it in opposite orders, each by more than any stated margin, and it's otherwise too close to tell if one is within that margin. Signs are counted likewise. A percentage is null where the mean size is within the margin. Agreement between methods doesn't show that they're right.", "quantities": [{"quantity": "the energy of MoI3(g) → MoI3*, in eV", "methods_and_checks": ["Plane-wave PAW DFT. rev-vdW-DF2 made the structures and vibrations, from starts that learned potentials proposed, and r²SCAN+rVV10, optB88-vdW and RPBE are single points on those structures. optB88-vdW is close kin to rev-vdW-DF2, so their agreement shows little, and RPBE has no dispersion, so it binds large fragments too weakly. A star marks what is adsorbed. Each fragment is alone in its cell on a clean face, where a film that grows is crowded and rough. Energies are electronic, with no zero-point energy unless they say so. Against 9 binding energies of H, O and small molecules on Ru, Rh and Ir, derived from measurements, the mean absolute error was 0.33 eV (29% of the mean size) in rev-vdW-DF2, 0.49 (43%) in r²SCAN+rVV10, 0.33 (29%) in optB88-vdW and 0.29 (25%) in RPBE. In rev-vdW-DF2, all of them were too strong. RPBE's error is mostly that of NH₃ and two alkanes, which it binds too weakly or not at all. In rev-vdW-DF2, 7 differences between them of over 0.2 eV (0.61 on average) were 25% off, and 100% had the right sign. So rev-vdW-DF2 missed our pass mark (0.2 eV and 25%, with differences under 50% off and 85% right in sign). Trends between faces are barely tested. No measured case had a halogen, a precursor or a large ligand, or was on Mo or a compound. In all 26 whole reactions that were checked against tabulated enthalpies (of metal halides, carbonyls and RuO₄), all four methods put the way from the gaseous precursor to the film too far uphill, by a mean 1.6 to 1.9 eV a molecule (47% to 57% of the mean size). Their spread doesn't show this error, and how it's shared among the steps is unknown."], "members": [{"member": "Mo(110)", "note": "It is 0.79 eV higher in rev-vdW-DF2 in the lowest pose found with no bond past the usual limit. In DFT 2 of its 8 starts didn't stay whole, and the lowest of those became MoI2* + I*, so this minimum may be a high and short-lived one, whose energy is no guide to how strongly the face binds it.", "rev-vdW-DF2": -7.2, "r²SCAN+rVV10": -7.3, "optB88-vdW": -6.96, "RPBE": -5.0}, {"member": "Mo(111)", "rev-vdW-DF2": -8.55, "r²SCAN+rVV10": -8.81, "optB88-vdW": -8.28, "RPBE": -6.45}, {"member": "Mo(321)", "note": "It is 0.21 eV higher in rev-vdW-DF2 in the lowest pose found with no bond past the usual limit. In DFT 2 of its 7 starts didn't stay whole, and the lowest of those became MoI2* + I*, so this minimum may be a high and short-lived one, whose energy is no guide to how strongly the face binds it.", "rev-vdW-DF2": -8.31, "r²SCAN+rVV10": -8.48, "optB88-vdW": -8.11, "RPBE": -6.29}, {"member": "Mo₃Si(110)", "rev-vdW-DF2": -5.32, "r²SCAN+rVV10": -4.99, "optB88-vdW": -5.14, "RPBE": -3.32}, {"member": "Mo₅Si₃(110)", "rev-vdW-DF2": -5.9, "r²SCAN+rVV10": -5.73, "optB88-vdW": -5.68, "RPBE": -3.92}, {"member": "hexagonal MoSi₂(10-11)", "note": "It moves an atom of the slab by 1.04 Å, so it doesn't simply lie on the face as that was cut. In DFT 1 of its 6 starts didn't stay whole, and the lowest of those became MoI2* + I*, so this minimum may be a high and short-lived one, whose energy is no guide to how strongly the face binds it.", "rev-vdW-DF2": -4.46, "r²SCAN+rVV10": -4.4, "optB88-vdW": -4.34, "RPBE": -2.59}, {"member": "tetragonal MoSi₂(110)", "rev-vdW-DF2": -5.82, "r²SCAN+rVV10": -5.57, "optB88-vdW": -5.68, "RPBE": -3.84}, {"member": "tetragonal MoSi₂(112)", "rev-vdW-DF2": -5.58, "r²SCAN+rVV10": -5.51, "optB88-vdW": -5.39, "RPBE": -3.98}, {"member": "β-Mo₂N(001)", "note": "In DFT 4 of its 5 starts didn't stay whole, and the lowest of those became MoI2* + I*, so this minimum may be a high and short-lived one, whose energy is no guide to how strongly the face binds it.", "rev-vdW-DF2": -5.71, "r²SCAN+rVV10": -5.77, "optB88-vdW": -5.63, "RPBE": -3.33}], "agreement": {"margin": 0.05, "all methods but RPBE": {"on_each_member's_sign": {"agree": 9, "disagree": 0}, "on_each_pair's_order": {"agree": 33, "disagree": 1, "too_close_to_tell": 2}}, "all methods": {"on_each_member's_sign": {"agree": 9, "disagree": 0}, "on_each_pair's_order": {"agree": 29, "disagree": 4, "too_close_to_tell": 3}}, "r²SCAN+rVV10 against rev-vdW-DF2": {"on_each_member's_sign": {"agree": 9, "disagree": 0}, "on_each_pair's_order": {"agree": 34, "disagree": 1, "too_close_to_tell": 1}, "mean_difference": 0.0322, "mean_absolute_difference_as_percent_of_the_mean_size": 2.6, "mean_absolute_difference_in_changes_between_members_as_percent_of_their_mean_size": 14.9}, "optB88-vdW against rev-vdW-DF2": {"on_each_member's_sign": {"agree": 9, "disagree": 0}, "on_each_pair's_order": {"agree": 33, "disagree": 0, "too_close_to_tell": 3}, "mean_difference": 0.182, "mean_absolute_difference_as_percent_of_the_mean_size": 2.9, "mean_absolute_difference_in_changes_between_members_as_percent_of_their_mean_size": 4.5}, "RPBE against rev-vdW-DF2": {"on_each_member's_sign": {"agree": 9, "disagree": 0}, "on_each_pair's_order": {"agree": 32, "disagree": 3, "too_close_to_tell": 1}, "mean_difference": 2.01, "mean_absolute_difference_as_percent_of_the_mean_size": 31.9, "mean_absolute_difference_in_changes_between_members_as_percent_of_their_mean_size": 15.3}}}]}